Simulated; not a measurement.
{"step": "SiHBr2* → SiHBr* + Br*", "face": "C54-TiSi₂(131)", "about": "Part of a network of reactions for the thermal atomic layer deposition of TiSi2 on itself. The slab was cut from the crystal at rev-vdW-DF2's lattice (a = 4.805, b = 8.267, c = 8.541 Å), and is 7.5 Å thick, with its lowest 50% of atoms held and Si and Ti outermost. In rev-vdW-DF2 its surface energy is 10% above that of the lowest face that was tried, (111), at chemical potentials midway between those of the film's equilibria with its two neighbouring solids. In rev-vdW-DF2's tests of this slab with Cl, CO and an adatom, a finer k-mesh than the energies' moved an energy of adsorption by up to 0.01 eV (0.8%), a wider cell (where the site was the same) by 0.008 eV (0.5%), and more held layers by 0.01 eV (0.7%), where the percentages are of those energies' mean size. By rev-vdW-DF2's static energies this ending would take up more Si even at the film's Si-poor limit, so a lone fragment here binds to a face that would probably be partly covered. The film is taken to be this form of the crystal, though it may grow in another, or be amorphous.", "method": "Plane-wave PAW DFT in our DFT code. rev-vdW-DF2 made the structures and vibrations, from starts that learned potentials proposed, and r²SCAN+rVV10, optB88-vdW and RPBE are single points on those structures. optB88-vdW is close kin to rev-vdW-DF2, so their agreement shows little, and RPBE has no dispersion, so it binds large fragments too weakly. A star marks what is adsorbed. Each fragment is alone in its cell on a clean face, where a film that grows is crowded and rough. Energies are electronic, with no zero-point energy unless they say so. The slab is Ti24Si48, with its lowest 36 atoms held, in a cell of 1.11 nm² by 25 Å, with a dipole correction. Its k-mesh is 2×2 shifted for structures and 3×3 shifted for energies, which are extrapolated from a Gaussian smearing of 0.2 eV. Each energy had a search for lower electronic states. rev-vdW-DF2's also tested for a magnet, and the other methods have spin only where it found one. Wavenumbers are with the slab held still, so by the reduced mass the stretch of a bond to one of its atoms is too low, by up to about half where that atom is much the lighter. Reactants and products are each at their lowest found, and apart, from runs that aren't among those timed here. Atoms count as bonded within 1.22 times the sum of their covalent radii plus 0.1 Å, and hollows of different stacking aren't told apart.", "search": "The learned potential PET-MAD began 18 scans and 40 guesses with the bonds half made, and refined the lowest, which it also tried at 24 other places. Another learned potential climbed from 32 copies of the lowest tops. DFT tried 3 of the lowest paths, and a lower one may exist. Moves between sites and conformers are taken to be faster than the step. One calculator jumped between all these structures, which is the likely cause of any warning on its trajectory's energy.", "known_errors": ["Against 15 barriers of small molecules on Ru, Rh, Ir and NiAl, derived from measurements (three are those of functionals that match molecular beams, one of them RPBE), the mean absolute error was 0.41 eV (46% of the mean size) in rev-vdW-DF2, 0.50 (55%) in r²SCAN+rVV10, 0.35 (39%) in optB88-vdW and 0.16 (18%) in RPBE. On average rev-vdW-DF2 put the 7 from the gas 0.56 eV (77%) too low, the 5 splittings on the surface 0.29 eV (31%) too low and the 3 recombinations 0.28 eV (22%) too high. In rev-vdW-DF2, 29 differences between them of over 0.2 eV (0.87 on average) were 58% off, and 86% had the right sign. So rev-vdW-DF2 missed our pass mark (0.2 eV and 25%, with differences under 50% off and 85% right in sign). RPBE met it. Trends between faces are barely tested. No measured case had a halogen, a precursor or a large ligand, or was on Mo or a silicide.", "A random 162 steps were searched again on PET-MAD alone, about three times as hard and from another seed. In rev-vdW-DF2 its top was over 0.1 eV lower (about 14% of a typical barrier) in 24, and that much higher in 11. Only 10 of the lower ones were converged saddles that lead to the products, and those were at most 0.5 eV lower.", "As a test of the program alone, VASP made r²SCAN+rVV10 single points on the same structures for 1099 steps of smaller fragments without spin. Its barriers differed from our DFT code's by a mean 0.004 eV (0.6% of their mean size), and by at most 0.03."], "outcome": "The top is a saddle that was converged on DFT's forces, with a negative curvature along its mode. DFT relaxations from its two sides gave the structures before and after it. Those could stop at 0.05 eV/Å, so either may be a shelf and no true minimum.", "top_above_the_reactants_eV": {"rev-vdW-DF2": 0.04, "r²SCAN+rVV10": 0.07, "optB88-vdW": 0.03, "RPBE": 0.07, "range": "0.04 eV, of values near zero (0.04 eV without RPBE)"}, "reaction_energy_eV": {"rev-vdW-DF2": -0.81, "r²SCAN+rVV10": -1.03, "optB88-vdW": -0.79, "RPBE": -0.91, "range": "0.24 eV, 27% of their mean size (0.24 eV without RPBE)", "signs": "agree"}, "rates": {"about": "By transition-state theory, at kT/h over the highest in free energy of the top and the two sides, with no tunnelling, diffusion or count of equivalent paths. Where two fragments meet, a constant is per site, and is to be multiplied by both coverages. The adsorbate's atoms vibrate harmonically on a rigid slab, with imaginary modes and those under 50 cm⁻¹ raised to that, which understates the entropy of what is loosely bound.", "°C": [200, 300, 400], "forward": {"rev-vdW-DF2_zero_point_change_to_the_top_eV": -0.02, "rev-vdW-DF2_prefactor_over_the_top_at_300_°C_per_s": "4.3e+12", "log10_rate_constant_per_s": {"rev-vdW-DF2": [12.3, 12.4, 12.5], "r²SCAN+rVV10": [12.0, 12.1, 12.2], "optB88-vdW": [12.5, 12.5, 12.5], "RPBE": [12.0, 12.2, 12.2], "range": [0.5, 0.4, 0.3], "range_without_RPBE": [0.5, 0.4, 0.3]}}, "backward": {"rev-vdW-DF2_zero_point_change_to_the_top_eV": -0.01, "rev-vdW-DF2_prefactor_over_the_top_at_300_°C_per_s": "7.1e+12", "log10_rate_constant_per_s": {"rev-vdW-DF2": [3.9, 5.5, 6.6], "r²SCAN+rVV10": [1.2, 3.3, 4.8], "optB88-vdW": [4.2, 5.7, 6.8], "RPBE": [2.5, 4.3, 5.6], "range": [3.0, 2.4, 2.0], "range_without_RPBE": [3.0, 2.4, 2.0]}}}, "in_rev-vdW-DF2": {"apart": {"SiHBr2*": "Br to 1 Ti (×2); Si to 1 Si and 2 Ti", "Br*": "Br to 1 Ti", "SiHBr*": "Si to 3 Si and 2 Ti; H to 1 Ti; Br to 1 Ti"}, "along_the_path": {"before": {"eV_against_the_top_on_the_structures_mesh": -0.04, "parting_Si2–Br4_Å": 2.53, "bonded": "Br to 1 Ti (×2); Si to 1 Si and 2 Ti"}, "top": {"eV_against_the_top_on_the_structures_mesh": 0.0, "parting_Si2–Br4_Å": 2.96, "bonded": "Br to 1 Ti (×2); Si to 1 Si and 2 Ti"}, "after": {"eV_against_the_top_on_the_structures_mesh": -0.41, "parting_Si2–Br4_Å": 5.0, "bonded": "Br to 1 Ti (×2); Si to 1 Si and 2 Ti"}}, "at_the_top": {"bonds_to_the_slab_Å": {"Br1–Ti(s)": [2.53], "Si2–Ti(s)": [2.43, 3.01], "Si2–Si(s)": [2.93], "Br4–Ti(s)": [2.54]}, "own_bonds_Å": {"Br1–Si2": 2.58, "Si2–H3": 1.5}, "bader_charge_e": -0.89, "bader_charges_e": {"Br1": -0.54, "Si2": 0.82, "H3": -0.61, "Br4": -0.55}, "work_function_eV": {"clean": 4.38, "with_it": 4.75}, "d_band_centre_of_the_bonded_atoms_when_clean_eV": 1.04, "largest_move_of_a_slab_atom_Å": 0.15, "wavenumbers_cm-1": "76i 42 53 62 88 133 146 187 274 479 656 2086", "structure_Å": "Br1 0.00 0.00 2.55; Si2 0.24 -2.43 1.71; H3 0.50 -2.84 3.13; Br4 -2.63 -2.67 2.37; Ti(s) 0.00 0.06 0.03; Ti(s) 0.90 -2.87 -0.59; Si(s) -1.16 -4.27 -0.08; Ti(s) -3.61 -3.13 0.08"}}, "run_times": ["a search for a fragment's poses with the learned potential PET-MAD (76 atoms): 359 s on 16 vCPUs (Intel Xeon).", "a search for a step's saddles with the learned potential PET-MAD (76 atoms): 509 s on 16 vCPUs (Intel Xeon).", "rev-vdW-DF2 search for a saddle and its ends in our DFT code, with the learned potential PET-MAD choosing the steps, 2 runs (76 atoms): 244 to 2,377 s each on 16 vCPUs (AMD EPYC, Intel Xeon).", "rev-vdW-DF2 relaxation of a slab in our DFT code (72 atoms): 31 s on 16 vCPUs (AMD EPYC).", "rev-vdW-DF2 single point on a slab in our DFT code, with a search for lower electronic states, 3 runs (72 to 76 atoms): 14 to 524 s each on 16 vCPUs (AMD EPYC, Intel Xeon).", "r²SCAN+rVV10 single point on a slab in our DFT code, with a search for lower electronic states, 2 runs (72 to 76 atoms): 89 to 104 s each on 16 vCPUs (AMD EPYC).", "optB88-vdW single point on a slab in our DFT code, with a search for lower electronic states, 2 runs (72 to 76 atoms): 31 to 35 s each on 16 vCPUs (AMD EPYC).", "RPBE single point on a slab in our DFT code, with a search for lower electronic states, 2 runs (72 to 76 atoms): 36 to 40 s each on 16 vCPUs (AMD EPYC, Intel Xeon).", "searches for saddles and their ends with a learned potential, and not DFT (76 atoms): 21 s on one shared H100.", "rev-vdW-DF2 force constants of an adsorbate by finite differences in our DFT code (76 atoms): 450 s on 16 vCPUs (Intel Xeon)."]}